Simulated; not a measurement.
{"formula": "Tl2ReF6", "space_group": "P-3m1", "property": "orbital make-up of the electronic states", "method": {"name": "r²SCAN, with Löwdin's projections of the states", "program": "our DFT code", "known_error": "In our tests on 61 crystals, our DFT code and VASP agreed within 0.05 eV on a centre and 1 point on a share nine times in ten, but another choice of orbitals often changes a share by 10 to 60% of itself, and typically moves a centre by 0.1 eV, or by 0.3 for an early metal's d and 0.7 for a metal's p."}, "notes": ["Our DFT code projects the states on free atoms' orbitals, made orthogonal by Löwdin's method, and our own script averages over energy, so counts and shares are approximate.", "A shell's centre is the mean energy of the middle 80% of its filled states, over all its element's atoms, and its marks are the means around their 10% and 90% points. Its count includes its share of the bonds, so a formally empty shell has one too.", "What a shell has below the lowest energy that is counted, as in the 2s bands of N, O and F, is left out, so its count can be short.", "Energies are from the valence-band top, and states are counted down to −12 eV, or −17 for Tl 6s. A shell may have gaps between its marks, so its centre is a mean and needn't be a level. Weight in a distant band can pull a mark far out, and the centre too.", "The shares of the highest filled and the lowest empty state are means over any states that are degenerate with them. Those within 0.3 eV can differ, since a flatter band nearby can outweigh that state.", "The rest of the states lies in shells that aren't named, such as most elements' outer s, or in no orbital, as between the atoms. Most metals' empty p shells aren't projected on, so their neighbours' counts and shares take in part of that weight.", "These states are calculated without spin–orbit coupling, which would split Re 5d and Tl 6p.", "The remaining notes are on the crystal's structure and ground state.", "With spin–orbit coupling a gap in r²SCAN is usually too narrow, so it needn't be nearer the real one than the gap without.", "The magnetic orders were compared without spin–orbit coupling, which is strong on Re, and can change which is lowest.", "r²SCAN can choose the wrong magnetic order, or give one to a crystal that really has none."], "caution": "The crystal's structure or ground state is in some doubt; see the notes after the results.", "values": {"filled_shells": {"Tl 6s": {"electrons_per_atom": 1.9, "centre_eV": -3.59, "lower_mark_eV": -6.6, "upper_mark_eV": -2.6}, "Tl 6p": {"electrons_per_atom": 0.4, "centre_eV": -5.38, "lower_mark_eV": -7.1, "upper_mark_eV": -2.7}, "Re 5d": {"electrons_per_atom": 4.4, "centre_eV": -3.41, "lower_mark_eV": -7.1, "upper_mark_eV": 0.0}, "F 2p": {"electrons_per_atom": 5.6, "centre_eV": -5.07, "lower_mark_eV": -6.9, "upper_mark_eV": -3.7}}, "shares_within_0.3_eV_of_the_valence_band_top_percent": {"Re 5d": 68, "F 2p": 29, "Tl 6p": 1, "the rest": 1}, "shares_within_0.3_eV_of_the_conduction_band_bottom_percent": {"Re 5d": 80, "F 2p": 16, "Tl 6p": 4, "the rest": 1}, "shares_of_the_highest_filled_state_percent": {"Re 5d": 67, "F 2p": 31, "the rest": 1}, "shares_of_the_lowest_empty_state_percent": {"Re 5d": 75, "F 2p": 15, "Tl 6p": 8, "the rest": 2}}, "structure": {"cell": {"a": 6.037, "c": 4.738}, "sites": [["Tl", "2d", "1/3", "2/3", 0.3005], ["Re", "1a", 0, 0, 0], ["F", "6i", 0.1579, 0.8421, 0.7755]], "relaxed_in": "r²SCAN", "starting_structure": "a calculated one, made by putting other elements into a structure from the Materials Project or the Crystallography Open Database and relaxing it with the learned potential PET-OMat"}, "ground_state": {"method": "r²SCAN", "program": "our DFT code", "energy_above_hull_meV_per_atom": 0, "magnetic_order": "antiferromagnetic"}, "notes_on_the_results": {"notes": ["The remaining notes are on the crystal's structure and ground state.", "Without a U, the gap in r²SCAN of a compound with moments on an open d shell can be several times too narrow."]}, "run_times": {"this_property": ["Our DFT code, r²SCAN single point with density of states (18 atoms, 5×5×5 k-mesh, 11×11×11 k-mesh for the density of states, spin-polarised): 2.0 min on 16 vCPUs (Intel Xeon)."]}}